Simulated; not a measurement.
{"formula": "Ca2MnAlS5", "space_group": "Cmc2_1", "property": "spontaneous polarisation and its reversal", "method": {"name": "r²SCAN, with a search for a non-polar structure from which the Berry phase could be followed, at 0 K", "program": "The DFT code, with our own scripts for that search", "known_error": "The error of these figures isn't known, since our tests against measurement counted no such run."}, "notes": ["Of six far references that were found, DFT was given only the two that a learned potential, PET-OMat, chose after relaxing each itself. No value here is the potential's.", "References were sought only in the cell of the crystal's magnetic order. An antipolar order that needs a larger cell wasn't tried, and could lie far lower, even below the crystal.", "The remaining notes are on the crystal's structure and ground state.", "r²SCAN can choose the wrong magnetic order, or give one to a crystal that really has none."], "caution": "Some of these results are doubtful; see the notes after them.", "structure": {"cell": {"a": 3.684, "b": 17.119, "c": 11.858}, "sites": [["Ca", "4a", 0, 0.1007, 0], ["Ca", "4a", 0, 0.1214, 0.3436], ["Mn", "4a", 0, 0.2263, 0.6122], ["Al", "4a", 0, 0.4294, 0.2044], ["S", "4a", 0, 0.055, 0.5959], ["S", "4a", 0, 0.2718, 0.9777], ["S", "4a", 0, 0.2989, 0.2413], ["S", "4a", 0, 0.3655, 0.6635], ["S", "4a", 0, 0.4883, 0.3698]], "relaxed_in": "r²SCAN", "starting_structure": "a calculated one from the Alexandria database"}, "values": {"spontaneous_polarisation_μC_per_cm2": null, "switching_barrier_upper_bound_meV_per_atom": null, "polar_well_depth_upper_bound_meV_per_atom": null, "ideal_switching_field_upper_bound_MV_per_cm": null}, "ground_state": {"method": "r²SCAN", "program": "dft", "energy_above_hull_meV_per_atom": 69, "magnetic_order": "antiferromagnetic"}, "notes_on_the_results": {"notes": ["Those differ slightly, which adds to the error of any difference between the runs, and can by itself fail a check.", "This run failed a check, so its figures are only in these notes, as calculated, and aren't given as values. In r²SCAN the crystal's own gap is only 0.09 eV, under our limit of 0.15 eV, below which a Berry phase may not be converged.", "No polarisation or barrier is given. The reference is a non-polar structure halfway to the reversed crystal, but it came out with no gap, or nearly none, which in a magnet may be a failing of the calculation. Each atom is taken straight to a nearby place of its kind in the reversed copy, so routes on which a group turns far, and most on which layers slide, aren't tried.", "Relaxed with its symmetry held, the reference has space group Cmcm, and came out 113 meV per atom above the crystal.", "With its own axes and origin, it has a = 3.715 Å, b = 18.397 Å and c = 11.082 Å, with Ca at 8f (0, 0.397, 0.0722), Mn at 4c (0, 0.7255, 0.25), Al at 4c (0, 0.093, 0.25), S at 4a (0, 0, 0), S at 4c (0, 0.5241, 0.25), S at 4c (0, 0.8523, 0.25) and S at 8f (0, 0.1825, 0.1063).", "This reference did relax, but we give no depth for the polar well where a calculation on its route failed or is in doubt.", "The search went on to far references, which take a large shear, or a shift of over 1.2 Å for some atom or 0.56 Å as a root mean square. Their paths' values are printed only for comparison, since a real crystal may well not switch by so long a route.", "A far one, in space group P2/m, lies 79.7 meV per atom above the crystal. Its unrelaxed path's barrier is 395 meV per atom, and it carries 55.0 μC/cm².", "The remaining notes are on the crystal's structure and ground state.", "Against the structure on which the magnetic orders were first compared, the lowest one's relaxation strains the crystal by up to 2.8% and shifts atoms by up to 0.14 Å.", "Calculated moments can open a gap as narrow as this crystal's in one that is really a metal, as r²SCAN's do in TaSe₂, though a real gap may also be wider."]}, "run_times": {"this_property": ["r²SCAN relaxation, 8 runs (36 atoms, spin-polarised): from 31 s (72 k-points, 2 steps) to 4.1 min (32 k-points, 19 steps) on 16 vCPUs (Intel Xeon), summing to 12 min.", "r²SCAN single point, 2 runs (120 k-points, spin-polarised): 33 s (18 atoms) and 95 s (36 atoms) on 16 vCPUs (Intel Xeon).", "The learned potential PET-OMat, screening of polarisation-switching paths (36 atoms, 6 paths): 90 s on 4 vCPUs (AMD EPYC).", "r²SCAN single point with band energies, 2 runs (18 atoms, 120 k-points, spin-polarised): 31 s (bands at 33 k-points) and 2.0 min (bands at 197 k-points) on 16 vCPUs (Intel Xeon).", "r²SCAN single point with Berry-phase polarisation, 10 runs (36 atoms, 48 k-points, spin-polarised): 43 to 93 s each on 16 vCPUs (Intel Xeon), summing to 11 min.", "r²SCAN single point with Berry-phase polarisation (36 atoms, 48 k-points, spin-polarised): 3.9 min on 16 vCPUs (Intel Xeon).", "Together these used 8.6 vCPU-hours."]}}